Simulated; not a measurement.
{"material": "amorphous SiO₂/largely crystalline HfO₂ with an oxide layer of 50% Lu and 50% Nd", "family": "dipole layers between amorphous silica and largely crystalline hafnia", "design": {"dopant": "Lu", "codopant": "Nd", "share": 50}, "added_cations_1e14_per_cm2": {"Lu": 3.63, "Nd": 3.63}, "method": "Learned potentials made this structure. NEP89 quenched the two films, and PET-MAD relaxed them, and then, with every mass set to 25 u, melted the middle of the stack at 5000 K, held it at 3200 K for 4.5 ps, cooled it to 1400 K in 9 ps and then to 100 K, and relaxed it. r²SCAN in our DFT code at 500 eV (PAW, Γ point, dipole correction) then relaxed it for up to 12 steps, towards 0.12 eV/Å. Atoms tagged 0 stayed where the potentials put them, and those tagged 2 moved as one body. The undoped stacks' and crystalline oxides' values were calculated beforehand in our DFT code, with the same PAW files. A threshold shift is the vacuum step of a blank, which is the same stack with a layer of HfO₂, less this stack's. The learned potential is poor for open 4f shells, so it melted La in place of Nd, and only the DFT relaxation tells the two apart. There Nd is trivalent, with its 4f electrons held in the core, so their levels are left out of the gap.", "check_against_measurements": "This method missed its check: for six elements, differences between mean shifts were 0.32 V off, where 0.25 was allowed and predicting no change gives 0.44. That supports a large change's direction, and not its size. The other quantities are unchecked. No measured shift was compared for Lu. No measured shift was compared for Nd.", "limits": "There is no silicon channel, gate metal or fixed charge, and the layer was put at the interface by hand. The potentials have no explicit long-range electrostatics. PET-MAD's energies favour large dipoles more than r²SCAN's do, so it probably exaggerates differences between layers. The slab's free faces can set its gap. The melt's height is fixed by an assumed volume for each oxide, which the added thickness mostly repeats.", "note": "This is one small glass. Its step scatters from glass to glass by 0.6 to 1.2 V, depending on the layer, so only the mean of many is a prediction. A state's shares are as our DFT code divides it among the atoms, and another division would give other shares.", "caution": "Some of these results are doubtful; see the notes after them.", "zero_of_the_shifts": "The blank only adds HfO₂ to HfO₂, which should shift nothing, yet its vacuum step lies 0.26 ± 0.05 V from that of the stack with no layer, for an unknown cause. So the zero of these shifts is unsure by about that much, and those from the blank were mostly more negative than the measured ones.", "threshold_shift_of_all_cells_V": {"mean": -0.295, "standard_error": 0.064, "cells": 128, "mean_from_the_stack_with_no_layer": -0.03}, "r2SCAN": {"vacuum_step_hafnia_less_silica_eV": -0.613, "slab_gap_eV": 4.238, "highest_filled_state_shares": {"O": 0.95, "Si": 0.0, "Hf": 0.05, "Lu": 0.0, "Nd": 0.0}, "lowest_empty_state_shares": {"O": 0.64, "Si": 0.08, "Hf": 0.07, "Lu": 0.09, "Nd": 0.13}, "threshold_shift_V": -0.414, "largest_force_left_eV_per_angstrom": 0.133, "dopants": {"Lu": {"effective_coordination_number": 4.94, "oxygen_bond_angstrom": 2.176, "share_of_its_oxygens_on_Si": 0.53, "share_of_its_oxygens_on_Hf": 0.42}, "Nd": {"effective_coordination_number": 4.97, "oxygen_bond_angstrom": 2.343, "share_of_its_oxygens_on_Si": 0.56, "share_of_its_oxygens_on_Hf": 0.31}}, "Si_O_Si_bridges": 42, "oxygens_on_one_Si": 12, "O_O_bonds": 0}, "structure_from_the_learned_potentials": {"cell_angstrom": [10.5, 10.5, 29.0], "elements": "O Si O Si O O O O O O Si O Si O O O O Si O Si O O O Si O O Si O O O O Si Si Si O O Si O Si O O O O O O O Si Si Si O Si O Si Si O Si O O O O Si O Si Si O O O O O O Si O O Hf O O O O O O O Hf O O Hf O O Hf Hf Hf Hf O O O O O Hf O O O O O Hf O Hf Hf Hf O Hf O Hf Hf O O O Hf O Hf Hf O O O O Hf O O O O O O Hf O O Hf O O Hf O O Hf Hf O O O O O Lu O Nd O Lu O O Lu O Lu O Nd Nd O O Nd O O", "tags": "10001100010110110101101110011001111100011100111000100111100001000000010011211212221112221112221121211221212112211211211221221222211222112112221111111111111111111111", "positions_angstrom": [[1.53, 3.732, 9.586], [8.499, 0.38, 6.294], [6.005, 5.307, 7.886], [9.253, 5.872, 6.829], [6.419, 2.22, 12.012], [6.681, 3.834, 10.062], [2.183, 1.842, 8.074], [8.112, 10.235, 7.737], [0.698, 2.908, 6.154], [6.261, 9.012, 9.253], [9.8, 2.844, 7.001], [9.543, 5.763, 10.73], [1.027, 2.235, 9.128], [5.594, 0.103, 7.267], [2.993, 5.321, 11.278], [8.761, 1.5, 11.023], [1.512, 9.627, 7.743], [6.99, 8.071, 10.328], [10.091, 1.973, 8.338], [8.771, 6.749, 9.7], [4.225, 4.075, 9.38], [7.318, 10.379, 5.282], [6.634, 1.028, 9.593], [3.707, 5.167, 12.778], [7.09, 10.235, 11.868], [7.854, 5.862, 5.996], [1.434, 7.113, 5.979], [1.25, 7.047, 15.195], [2.804, 8.322, 9.702], [1.994, 0.681, 5.714], [9.397, 4.352, 7.367], [2.232, 8.318, 15.332], [10.186, 1.878, 11.626], [2.966, 3.902, 10.382], [4.425, 9.79, 12.102], [6.047, 7.977, 11.666], [5.011, 2.874, 6.079], [5.503, 6.865, 5.778], [4.252, 7.87, 5.786], [7.141, 6.51, 9.876], [1.562, 9.349, 16.457], [0.818, 1.397, 10.518], [9.069, 6.907, 8.092], [4.816, 9.271, 5.07], [8.628, 8.278, 10.364], [4.013, 6.689, 13.158], [6.447, 3.814, 11.676], [2.5, 8.381, 8.135], [2.096, 2.129, 6.47], [8.59, 2.023, 6.271], [5.92, 9.402, 12.615], [5.71, 4.23, 5.498], [5.738, 3.947, 8.762], [9.356, 4.888, 12.121], [7.754, 4.505, 12.346], [7.213, 1.133, 11.097], [10.197, 3.504, 11.826], [1.685, 7.072, 7.599], [0.053, 6.23, 5.861], [9.991, 10.393, 5.988], [1.025, 9.971, 6.213], [5.206, 4.453, 12.502], [6.66, 10.376, 8.449], [6.28, 5.552, 6.285], [3.852, 8.416, 7.253], [5.303, 1.534, 5.197], [3.381, 3.003, 6.045], [5.571, 2.79, 7.623], [1.128, 8.597, 5.385], [3.138, 2.718, 11.441], [5.718, 0.02, 5.644], [2.946, 6.941, 5.294], [2.934, 3.046, 18.194], [8.2, 9.439, 18.692], [6.436, 9.249, 22.11], [4.7, 2.705, 19.976], [8.159, 7.928, 20.032], [6.434, 4.002, 22.111], [9.884, 0.14, 18.302], [8.187, 3.676, 23.922], [8.186, 8.927, 23.923], [4.684, 5.116, 22.405], [4.721, 9.924, 16.604], [1.168, 0.128, 20.237], [9.966, 1.548, 19.788], [9.935, 9.25, 22.106], [1.193, 1.234, 23.869], [8.185, 10.365, 22.396], [1.167, 4.133, 18.517], [2.932, 1.649, 19.811], [8.213, 4.085, 18.463], [9.938, 1.276, 21.915], [4.687, 1.234, 23.869], [2.932, 4.003, 22.112], [6.568, 0.188, 18.422], [7.27, 6.688, 15.398], [4.686, 10.364, 22.397], [8.256, 0.129, 20.314], [1.183, 3.674, 23.93], [8.451, 4.285, 16.355], [2.973, 8.369, 18.45], [6.435, 6.526, 21.92], [2.935, 7.78, 23.501], [8.203, 5.365, 20.218], [2.935, 2.527, 23.497], [4.737, 4.17, 18.456], [9.936, 2.53, 23.497], [6.503, 5.472, 18.227], [1.131, 9.372, 18.555], [1.181, 8.927, 23.924], [1.185, 5.114, 22.404], [9.906, 6.775, 19.801], [4.642, 0.193, 20.234], [2.938, 1.28, 21.909], [8.199, 2.65, 19.99], [2.961, 6.846, 19.795], [4.681, 3.674, 23.925], [6.455, 6.755, 19.751], [4.733, 9.475, 18.607], [9.938, 3.999, 22.11], [8.178, 1.237, 23.867], [1.179, 5.386, 20.209], [1.191, 6.486, 23.873], [1.184, 10.366, 22.396], [1.102, 7.902, 19.982], [2.94, 6.53, 21.917], [2.934, 9.254, 22.114], [9.935, 6.526, 21.92], [8.187, 6.486, 23.875], [9.914, 5.503, 18.251], [6.446, 1.622, 19.796], [6.434, 1.276, 21.911], [4.686, 8.924, 23.923], [6.436, 7.778, 23.501], [1.201, 2.686, 20.05], [9.989, 2.948, 18.254], [9.936, 7.782, 23.499], [4.676, 5.395, 20.173], [6.465, 8.231, 18.01], [6.433, 2.529, 23.495], [8.187, 5.116, 22.402], [4.686, 6.483, 23.879], [2.794, 0.374, 18.259], [6.442, 2.971, 18.158], [2.467, 1.801, 14.629], [1.081, 4.452, 16.378], [2.885, 5.552, 15.954], [0.196, 1.296, 13.011], [6.614, 4.612, 15.205], [2.575, 9.407, 14.18], [2.984, 0.438, 16.14], [4.695, 4.527, 16.374], [2.812, 4.511, 13.93], [3.787, 7.85, 11.446], [9.871, 5.357, 13.553], [5.711, 8.152, 15.84], [2.892, 5.6, 18.187], [9.613, 6.378, 16.037], [2.587, 0.787, 12.622], [9.831, 8.128, 18.067], [4.803, 7.91, 20.004], [0.768, 3.35, 14.423], [3.643, 7.56, 15.798], [6.156, 9.254, 14.14]]}, "structure_after_r2SCAN": {"cell_angstrom": [10.5, 10.5, 29.0], "elements": "O Si O Si O O O O O O Si O Si O O O O Si O Si O O O Si O O Si O O O O Si Si Si O O Si O Si O O O O O O O Si Si Si O Si O Si Si O Si O O O O Si O Si Si O O O O O O Si O O Hf O O O O O O O Hf O O Hf O O Hf Hf Hf Hf O O O O O Hf O O O O O Hf O Hf Hf Hf O Hf O Hf Hf O O O Hf O Hf Hf O O O O Hf O O O O O O Hf O O Hf O O Hf O O Hf Hf O O O O O Lu O Nd O Lu O O Lu O Lu O Nd Nd O O Nd O O", "tags": "10001100010110110101101110011001111100011100111000100111100001000000010011211212221112221112221121211221212112211211211221221222211222112112221111111111111111111111", "positions_angstrom": [[1.505, 3.775, 9.516], [8.499, 0.38, 6.294], [6.005, 5.307, 7.886], [9.253, 5.872, 6.829], [6.521, 2.233, 11.971], [6.727, 3.844, 10.022], [2.183, 1.842, 8.074], [8.112, 10.235, 7.737], [0.698, 2.908, 6.154], [6.258, 9.02, 9.231], [9.8, 2.844, 7.001], [9.56, 5.783, 10.667], [1.029, 2.259, 9.11], [5.594, 0.103, 7.267], [2.98, 5.356, 11.174], [8.832, 1.615, 10.916], [1.512, 9.627, 7.743], [6.946, 8.091, 10.346], [10.091, 1.973, 8.338], [8.737, 6.78, 9.689], [4.223, 4.094, 9.324], [7.318, 10.379, 5.282], [6.662, 1.093, 9.519], [3.765, 5.174, 12.612], [7.23, 10.256, 11.679], [7.854, 5.862, 5.996], [1.434, 7.113, 5.979], [1.387, 7.355, 15.138], [2.801, 8.352, 9.711], [1.994, 0.681, 5.714], [9.397, 4.352, 7.367], [2.388, 8.616, 14.935], [10.228, 1.932, 11.604], [2.949, 3.948, 10.301], [4.517, 10.082, 11.95], [6.008, 8.089, 11.681], [5.011, 2.874, 6.079], [5.503, 6.865, 5.778], [4.252, 7.87, 5.786], [7.112, 6.522, 9.901], [1.977, 9.845, 15.945], [0.869, 1.428, 10.51], [9.069, 6.907, 8.092], [4.816, 9.271, 5.07], [8.598, 8.291, 10.348], [4.135, 6.65, 13.074], [6.52, 3.818, 11.632], [2.5, 8.381, 8.135], [2.096, 2.129, 6.47], [8.59, 2.023, 6.271], [5.971, 9.59, 12.455], [5.71, 4.23, 5.498], [5.738, 3.947, 8.762], [9.421, 4.946, 12.068], [7.817, 4.537, 12.328], [7.3, 1.191, 10.995], [10.27, 3.56, 11.818], [1.685, 7.072, 7.599], [0.053, 6.23, 5.861], [9.991, 10.393, 5.988], [1.025, 9.971, 6.213], [5.256, 4.442, 12.406], [6.66, 10.376, 8.449], [6.28, 5.552, 6.285], [3.852, 8.416, 7.253], [5.303, 1.534, 5.197], [3.381, 3.003, 6.045], [5.571, 2.79, 7.623], [1.128, 8.597, 5.385], [3.145, 2.765, 11.346], [5.718, 0.02, 5.644], [2.946, 6.941, 5.294], [3.164, 2.994, 17.637], [8.422, 9.608, 18.347], [6.663, 9.446, 21.76], [4.887, 2.908, 19.583], [8.383, 8.11, 19.679], [6.66, 4.199, 21.761], [10.122, 0.287, 17.934], [8.413, 3.873, 23.572], [8.413, 9.124, 23.573], [4.911, 5.313, 22.055], [4.922, 10.227, 16.363], [1.342, 0.292, 19.886], [10.194, 1.697, 19.429], [10.161, 9.447, 21.757], [1.419, 1.431, 23.52], [8.411, 10.562, 22.047], [1.375, 4.297, 18.147], [3.162, 1.823, 19.513], [8.427, 4.237, 18.11], [10.165, 1.472, 21.566], [4.913, 1.431, 23.519], [3.159, 4.2, 21.762], [6.791, 0.34, 18.108], [7.507, 6.989, 15.131], [4.913, 10.561, 22.048], [8.507, 0.31, 19.955], [1.41, 3.871, 23.58], [8.658, 4.442, 16.02], [3.188, 8.423, 18.017], [6.662, 6.723, 21.57], [3.161, 7.977, 23.151], [8.411, 5.554, 19.861], [3.161, 2.724, 23.147], [4.973, 4.353, 18.055], [10.162, 2.726, 23.148], [6.71, 5.62, 17.88], [1.373, 9.529, 18.175], [1.407, 9.124, 23.574], [1.412, 5.311, 22.054], [10.122, 6.953, 19.454], [4.902, 0.396, 19.922], [3.164, 1.477, 21.56], [8.422, 2.82, 19.624], [3.167, 6.977, 19.439], [4.908, 3.871, 23.575], [6.658, 6.931, 19.409], [4.908, 9.632, 18.336], [10.165, 4.196, 21.761], [8.405, 1.434, 23.517], [1.409, 5.573, 19.846], [1.418, 6.683, 23.524], [1.41, 10.563, 22.046], [1.32, 8.092, 19.605], [3.166, 6.727, 21.567], [3.16, 9.451, 21.765], [10.161, 6.723, 21.57], [8.414, 6.683, 23.525], [10.133, 5.636, 17.936], [6.662, 1.8, 19.443], [6.66, 1.473, 21.561], [4.913, 9.12, 23.573], [6.663, 7.975, 23.152], [1.455, 2.874, 19.67], [10.218, 3.081, 17.883], [10.162, 7.979, 23.149], [4.903, 5.572, 19.801], [6.631, 8.385, 17.732], [6.66, 2.726, 23.145], [8.414, 5.313, 22.052], [4.912, 6.68, 23.529], [3.054, 0.394, 18.117], [6.651, 3.115, 17.788], [2.578, 1.89, 14.401], [1.266, 4.69, 16.079], [3.063, 5.83, 15.592], [0.219, 1.358, 12.992], [6.849, 4.931, 14.885], [2.428, 9.085, 13.348], [3.378, 1.1, 16.161], [4.897, 4.765, 15.985], [2.801, 4.572, 13.741], [3.512, 8.116, 11.691], [9.975, 5.47, 13.462], [5.89, 8.407, 15.601], [3.132, 5.647, 17.854], [9.804, 6.545, 15.771], [2.576, 0.877, 12.464], [10.049, 8.272, 17.674], [4.979, 8.082, 19.714], [0.852, 3.436, 14.279], [3.827, 7.9, 15.35], [6.26, 9.596, 13.979]]}, "notes_on_the_results": {"known_limit": "Where our DFT code holds a lanthanide's 4f shell in the core, it uses pslibrary's PAW files with an added f projector. That projector was set by agreement with VASP, so a repeat in VASP isn't wholly independent. "}, "run_times": ["melt and quench of 2 cells with the learned potential PET-MAD, 64 runs (164 atoms): 2,451 to 6,297 s each on 4 vCPUs (AMD EPYC, Intel Xeon).", "r²SCAN relaxation in our DFT code, 128 runs (164 atoms): 128 to 1,250 s each on 16 vCPUs (AMD EPYC, Intel Xeon).", "HSE06 single point in our DFT code, 4 runs (164 atoms): 422 to 1,020 s each on 16 vCPUs (AMD EPYC, Intel Xeon)."]}